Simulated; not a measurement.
{"property": "migration barrier of a dopant or an impurity", "host": "SiC", "host_structure": "4H", "guest": "Fe", "defect": "interstitial Fe", "charge": 2, "unpaired_electrons": 0, "choice_of_charge": "A rough first look in r²SCAN tried the charges +3, +2, +1 and 0. This one was taken as the lowest of those over part of the gap. It needn't be the stable one at a given Fermi level.", "definition": "The highest point of the lowest path that was found on which the guest can travel without end in at least one direction, counted from the defect's lowest form (a form is a relaxed local minimum), at a fixed charge and spin. As for diffusion in equilibrium, the path needn't pass through that form, though a guest that starts there has to get out of it first. The guest may take a host atom's site while that atom stays beside it (within 3.3 Å for the lowest form, unless the path has a lower one, and about 4.7 Å on the way, or 0.3 Å more in the larger cell). It leaves out the energy to form the defect, and any trapping at others.", "method": "Plane-wave PAW DFT in our DFT code, on the host's r²SCAN lattice, with the supercell fixed and all atoms free. Forms were relaxed from many starts and joined by climbing-image elastic bands, in r²SCAN at 420 eV, in 96 sites with one mean-value k-point. The search then went on from its low forms and hops in 400 sites with one mean-value k-point. In all it took 450 relaxations and 339 bands in r²SCAN. r²SCAN's barrier is from single points on the deciding structures, at 520 eV with 2×2×2 k-points. HSE06's adds to each of those the change from r²SCAN to HSE06 in the 96-site cell, where both relaxed the forms and the bands. HSE06 had no search of its own. The barrier has no spin polarisation. Single points at 420 eV, with the searches' k-points, then tested the lowest form and the highest saddle against r²SCAN's triplet and, if that lay under 2.5 eV above, against a start with opposite spins. Warnings about magnetism can come from those. A charged cell has a uniform background, and no correction, which would nearly cancel in a barrier. There is no zero-point, thermal, spin–orbit or added dispersion term.", "known_errors": "Against measured barriers of interstitials, r²SCAN missed 13 in covalent semiconductors, mostly silicon, by 0.11 eV on average (at worst 0.75 too low); 5 of H, Li and He in TiO₂, SnO₂ and In₂O₃ by 0.42 eV on average (at worst 1.15 too low); and 10 loosely measured ones, most in nitrides, by 0.43 eV on average (at worst 1.15 too low). HSE06 did about as well. None was of a halogen or in HfO₂, ZrO₂ or Al₂O₃, and a measured barrier can include trapping or be along a harder direction. The search can miss a lower form or path. A second one, with other random starts and twice the effort, moved 3 of 97 barriers by over 0.1 eV. VASP, on the same structures, came within 0.02 eV of 18 r²SCAN barriers of closed-shell defects in hosts with a gap, on average, and 0.11 at worst.", "doubts": ["Some of these results are doubtful; see the notes after them."], "migration_barrier_eV": {"r2SCAN": 3.13, "HSE06": 3.42}, "r2SCAN_barrier_is_for_travel": "within the (0 0 1) plane", "directions": {"about": "These are r²SCAN's as relaxed, and those by extent count from form A. Directions and planes are in the conventional cell, and stand for their equivalents, which together may span more dimensions than one path does. All but the lowest had a lighter search, and so are upper bounds.", "r2SCAN_barriers_by_extent_of_travel_eV": {"within the (0 0 1) plane": 3.12, "in all three dimensions": 3.68}}, "path": {"about": "Structures and energies here are r²SCAN's as relaxed, before the final single points, and energies count from form A. A letter stands for all of a form's copies by symmetry, and a hop may be taken either way. Up to five of the lowest forms are listed, with those on the path. Other atoms than those named may lie well off their sites.", "forms": {"A": {"r2SCAN_energy_eV": 0.0, "is": "Fe between the sites. Nearest to the guest are 3 Si at 2.11 Å, 6 C at 2.13 to 2.18 Å and at least 3 Si at 2.62 Å."}, "B": {"r2SCAN_energy_eV": 0.11, "is": "Fe between the sites. Nearest to the guest are 4 Si at 2.09 Å and 6 C at 2.15 to 2.16 Å."}, "C": {"r2SCAN_energy_eV": 1.18, "is": "Fe between the sites. Nearest to the guest are 1 C at 1.65 Å."}, "D": {"r2SCAN_energy_eV": 1.25, "is": "Fe between the sites. Nearest to the guest are 1 C at 1.65 Å."}, "E": {"r2SCAN_energy_eV": 1.73, "is": "Fe between the sites. Nearest to the guest are 1 C at 1.64 Å and 1 Si at 2.10 Å."}}, "hops": [{"hop": 1, "between": ["A", "E"], "largest_moves": "Fe by 1.8 Å", "r2SCAN_energies_along_it_eV": [0.0, 1.16, 2.21, 3.0, 3.12, 2.3, 1.73], "is_the_highest": true, "its_moments_or_occupations_change_on_the_way": true}], "a_sequence_of_hops_that_repeats": [1, 1], "at_the_highest_saddle": "Nearest to the guest are 4 C at 1.77 to 2.19 Å, 1 Si at 1.97 Å and 1 Si at 2.19 Å."}, "other_spins_with_energies_over_this_lowest_form": [{"unpaired_electrons": 4, "lowest_form_eV": {"r2SCAN": 0.47, "HSE06": 0.33}, "top_of_its_path_eV": {"r2SCAN": 2.48, "HSE06": 2.27}}, {"unpaired_electrons": 2, "lowest_form_eV": {"r2SCAN_in_the_smaller_cell": 0.75}, "top_of_its_path_eV": {"r2SCAN_in_the_smaller_cell": 2.63}}], "r2SCAN_as_relaxed_by_sites_in_the_supercell_eV": {"96": 3.21, "400": 3.12, "96, for the larger cell's form and saddle": 3.21}, "structures": {"about": "The cells are the host's r²SCAN ones. The atoms are those within 4.5 Å of the guest, in Å from it, as r²SCAN relaxed them. The saddle needn't lie beside the lowest form.", "space_group": "P6_3mc (186)", "conventional_cell_ang": [[3.078, 0.0, 0.0], [-1.539, 2.665, 0.0], [0.0, 0.0, 10.077]], "supercell_ang": [[15.388, 0.0, 0.0], [-7.694, 13.326, 0.0], [0.0, 0.0, 20.153]], "lowest_form": ["Fe 0.00 0.00 0.00", "Si 0.00 -1.97 -0.75", "Si -1.70 0.98 -0.75", "Si 1.70 0.98 -0.76", "C -1.53 0.88 1.19", "C 0.00 -1.76 1.19", "C 1.53 0.88 1.19", "C -1.52 -0.88 -1.29", "C 0.00 1.75 -1.29", "C 1.52 -0.88 -1.29", "Si -1.58 -0.91 1.87", "Si 1.58 -0.91 1.87", "Si 0.00 1.83 1.87", "Si -3.09 -1.78 -0.67", "Si 3.09 -1.78 -0.67", "Si 0.00 3.57 -0.67", "Si 0.00 1.77 -3.23", "Si -1.53 -0.88 -3.23", "Si 1.53 -0.88 -3.23", "C -3.09 -1.78 1.21", "C 3.09 -1.78 1.21", "C 0.00 3.57 1.21", "C 0.00 0.00 -3.84", "C 0.00 -3.65 -1.36", "C 3.16 1.82 -1.36", "C -3.16 1.82 -1.36", "Si -3.09 1.79 1.83", "Si 0.00 -3.57 1.83", "Si 3.09 1.79 1.83", "C -1.54 -0.89 3.73", "C 1.54 -0.89 3.73", "C 0.00 1.78 3.73", "Si 0.00 0.00 4.36"], "highest_saddle": ["Fe 0.00 0.00 0.00", "C -1.53 -0.60 0.67", "Si 0.59 0.55 1.79", "C 0.16 0.34 -1.94", "C 1.81 -0.53 0.75", "C 0.21 2.06 0.72", "Si -1.52 -0.62 -1.46", "Si 1.81 -0.59 -1.25", "Si 0.19 2.12 -1.26", "Si -1.36 -2.38 1.33", "Si 1.74 -2.35 1.36", "Si -2.96 0.35 1.37", "C 0.19 -3.21 0.70", "C -1.37 -2.39 -1.88", "C 1.74 -2.35 -1.82", "Si 0.19 -3.23 -1.20", "C 0.24 0.36 3.47", "Si -1.37 2.98 1.35", "C -2.98 0.35 -1.89", "Si 3.36 0.37 1.36", "C -2.89 2.10 0.71", "C -1.36 2.99 -1.81", "Si 1.79 3.01 1.34", "C 3.29 0.34 -1.83", "Si -2.90 2.11 -1.19", "Si 0.21 0.32 -3.79", "C 1.74 2.99 -1.82", "C 3.30 2.12 0.71", "Si 3.28 2.11 -1.19", "C -1.33 -2.31 3.22", "Si 0.21 -1.48 3.92", "Si -1.37 1.25 3.92", "C -2.87 0.34 3.24", "C 1.74 -2.33 3.24", "C -2.90 -3.23 0.70"]}, "notes_on_the_results": {"doubts": ["At the highest saddle the closed shell isn't the lowest electronic state. With opposite spins free to part, and no net moment, a single point is lower in r²SCAN by 0.17 eV; in HSE06, on r²SCAN's structure in the smaller cell, by 0.24 eV; in HSE06, at its own highest saddle in the smaller cell, by 0.25 eV. In r²SCAN a state with two unpaired electrons is 0.32 eV lower than the closed shell. The barrier as calculated is the closed shell's, and so may be too high.", "If the spin changes on the way, to 4 unpaired electrons, the barrier in r²SCAN could be as low as 2.48 eV. The crossing between the spins wasn't calculated.", "If the spin changes on the way, to 4 unpaired electrons, the barrier in HSE06 could be as low as 2.27 eV. The crossing between the spins wasn't calculated.", "If the spin changes on the way, to 2 unpaired electrons, the barrier in r²SCAN in the smaller cell could be as low as 2.63 eV. The crossing between the spins wasn't calculated."]}, "warnings_in_any_run_including_those_set_aside": {"cutoff_below_recommended": "The cutoff of 420 eV is below the recommended 500 eV.", "changed_orbitals": "An atom's p, d or f electrons moved to other orbitals or atoms between two SCF runs.", "neb_electronic_states": "The barrier may be based on energies from two different electronic states.", "neb_end_point": "The first end point is at least 0.066 eV higher than another geometry on the same side of the energy maximum, so the barrier from this end point is underestimated.", "changed_spin": "The magnetic moment of an atom or the cell changed by 0.4 Bohr magnetons between two SCF runs.", "lost_moment": "An atom or the cell lost its initial magnetic moment.", "barrier_in_doubt": "The path is highest at an end point, so it has no barrier, to the accuracy of force_tolerance."}, "run_times": ["a first look at one charge, with several r²SCAN relaxations side by side, in our DFT code (97 atoms): 390 s on 16 vCPUs (AMD EPYC).", "a stretch of the search, which is many r²SCAN relaxations and elastic bands, in our DFT code, 10 runs (97 to 401 atoms): 1,150 to 6,934 s each on 16 vCPUs (AMD EPYC, Intel Xeon).", "r²SCAN single point, in our DFT code, 12 runs (97 atoms): 8 to 26 s each on 16 vCPUs (AMD EPYC).", "a stretch of the search, which is many r²SCAN relaxations and elastic bands, in our DFT code, 6 runs (97 to 401 atoms): 2,294 to 7,264 s each on 32 vCPUs (AMD EPYC).", "r²SCAN single point, at the higher cutoff and on the finer mesh, in our DFT code, 9 runs (401 atoms): 296 to 892 s each on 16 vCPUs (AMD EPYC).", "relaxations in r²SCAN and then in HSE06, in our DFT code, 3 runs (97 atoms): 52 to 193 s each on 16 vCPUs (AMD EPYC).", "elastic bands in r²SCAN and then in HSE06, with their ends' relaxations, in our DFT code, 6 runs (97 atoms): 732 to 1,579 s each on 16 vCPUs (AMD EPYC).", "HSE06 single point, in our DFT code, 2 runs (97 atoms): 50 to 91 s each on 16 vCPUs (AMD EPYC).", "r²SCAN single points that test a closed shell against spin-polarised states, in our DFT code (401 atoms): 782 s on 16 vCPUs (AMD EPYC).", "r²SCAN and HSE06 single points that test a closed shell against spin-polarised states, in our DFT code, 2 runs (97 atoms): 216 to 325 s each on 16 vCPUs (AMD EPYC, Intel Xeon)."]}